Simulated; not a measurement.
{"material": "amorphous Si₅₀Li₃₂Al₁₈ oxide", "family": "silicate glasses and oxynitrides", "design": {"base": "Si", "second": "Al", "second_percent": 18, "third": "Li", "third_percent": 32, "fourth": null, "fourth_percent": 0, "nitrogen": 0}, "nominal_atomic_percent": {"Al": 7.41, "Li": 13.17, "O": 58.85, "Si": 20.58}, "method": "The learned potential PET-MAD-S 1.6 cooled 6 melts of about 100 atoms (starting temperature 4000 to 4300 K) at 110 to 120 K/ps, with its pressure corrected to DFT's, to 45% of their starting temperature, and then to 300 K in a few ps. r²SCAN+rVV10 then relaxed each glass's atoms and volume at 0 K. Springs kept the hot anions from pairing. So fast a quench leaves more disorder than a real glass has, and the composition may really crystallise or unmix. VASP then calculated the cells in r²SCAN+rVV10 at one k-point, without spin. A cell counts as relaxed if no force is over 0.15 eV/Å. A learned potential proposes how the ions follow a strain or a field, and directions in which it slides are pinned. That can leave one cell's modulus a fifth too high. The moduli are Voigt's averages, an upper bound. Neighbours are counted within 1.32 times the cation's usual distance to its three nearest anions, and their means are over the cations. The mean bond length averages each kind of bond's median. The formation energy is from the elements' crystals and molecules, whose runs had their own cutoff and k-meshes, with no correction. The electrons' responses are plain r²SCAN's. The spectrum is of independent electrons on a finer mesh, with the empty bands raised by HSE06's shift. Tauc's line is fitted where α is 30,000 to 200,000 per cm, and no gap is given where it ends well below the cells' lowest transitions. The index is at 633 nm, from ε∞ in a finite field, with that spectrum's dispersion.", "check_against_measurements": {"summary": "Against measurements on dense films and bulk glasses of oxides and oxynitrides, this method's mean error, and its root-mean-square error in a change, were: density 1% low and 5% (45 cases); Young's modulus 18% low and 21% (29 cases); index 1% high and 3% (34 cases); dielectric constant κ 3% low and 37% (76 cases); Tauc gap 13% low and 23% (31 cases, and 1 with no value). Over amorphous materials of all sorts, they were 1% high and 2% for 50 bond lengths, and 1% high and 13% for 53 coordination numbers. No formation energy or thermal conductivity was compared.", "properties": {"density": {"bar": "met", "least_change_taken_as_resolved": "12%"}, "Young's modulus": {"bar": "missed, with an error in a change of 21% (23% among films), against a bar of 11% and 64% for predicting no change", "least_change_taken_as_resolved": "26%"}, "refractive index": {"bar": "missed, with an error in a change of 4.1% among films, against a bar of 3.5% and 19% for predicting no change", "least_change_taken_as_resolved": "7%"}, "dielectric constant κ": {"bar": "missed, with an error in a change of 37% (45% among films), against a bar of 15% and 90% for predicting no change", "least_change_taken_as_resolved": "57%"}, "Tauc gap": {"bar": "missed, with an error in a change of 23%, against a bar of 9% and 39% for predicting no change", "least_change_taken_as_resolved": "26%"}, "mean bond length": {"bar": "missed, with an error in a change of 2.7% among films, against a bar of 2% and 22% for predicting no change", "least_change_taken_as_resolved": "4%"}, "mean coordination number": {"bar": "missed, with an error in a change of 13% (15% among films), against a bar of 10% and 69% for predicting no change", "least_change_taken_as_resolved": "17%"}}}, "density_g_per_cm3": {"mean": 2.453, "standard_error": 0.029, "cells": 6}, "youngs_modulus_gpa": {"mean": 75.009, "standard_error": 2.647, "cells": 6}, "refractive_index": {"mean": 1.542, "standard_error": 0.01, "cells": 4}, "static_dielectric_constant": {"mean": 6.075, "standard_error": 0.175, "cells": 4}, "tauc_gap_ev": {"mean": 6.778, "standard_error": 0.038, "cells": 4}, "mean_coordination": {"mean": 4.02, "standard_error": 0.026, "cells": 6}, "mean_bond_length_angstrom": {"mean": 1.783, "standard_error": 0.0, "cells": 6}, "formation_energy_ev_per_atom": {"mean": -2.915, "standard_error": 0.004, "cells": 6}, "reuss_lower_bound_on_youngs_modulus_gpa": 63.042, "neighbours": {"Al": {"O": {"number": 4.178, "median_distance_angstrom": 1.764}}, "Li": {"O": {"number": 3.962, "median_distance_angstrom": 2.047}}, "O": {"Al": {"number": 0.53, "median_distance_angstrom": 1.764}, "Li": {"number": 0.882, "median_distance_angstrom": 2.047}, "Si": {"number": 1.397, "median_distance_angstrom": 1.624}}, "Si": {"O": {"number": 4.0, "median_distance_angstrom": 1.624}}}, "spectrum": {"note": "Near and below the gap it includes the defect states that so fast a quench leaves.", "photon_energy_ev": [5.8, 6.3, 6.8, 7.3, 7.8, 8.3, 8.8, 9.3, 9.8], "epsilon_2": [0.0, 0.007, 0.028, 0.087, 0.19, 0.348, 0.619, 0.848, 1.095]}, "notes_on_the_results": {"remarks": ["HSE06's highest filled and lowest empty levels at Γ, which may be a defect's, lie 6.28, 6.36, 6.26, 6.27 eV apart in the cells. It puts the six levels on each side of the gap 1.16 eV further apart, on average, than r²SCAN does.", "Tauc's line is fitted to the cells' mean r²SCAN spectrum of independent electrons, raised by that much, where α is 30,000 to 200,000 cm⁻¹. α first reaches 10,000 cm⁻¹ at 7.05 eV and 100,000 cm⁻¹ at 8.45 eV.", "The cells' own indices are 1.526, 1.567, 1.548, 1.528, and those cells' mean density is 2.451 g/cm³."]}, "run_times": ["melt and quench on the learned potential PET-MAD-S 1.6 (with VASP's single points, to correct its pressure), 6 runs (97 to 104 atoms): 5,881 to 8,848 s each on 4 vCPUs (AMD EPYC).", "r²SCAN+rVV10 relaxation in VASP, 6 runs (97 to 104 atoms): 221 to 488 s each on 16 vCPUs (AMD EPYC, Intel Xeon).", "r²SCAN response to a field in VASP, 4 runs (97 to 104 atoms): 452 to 1,067 s each on 16 vCPUs (AMD EPYC, Intel Xeon).", "r²SCAN+rVV10 force constants in VASP, 4 runs (97 to 104 atoms): 366 to 718 s each on 16 vCPUs (AMD EPYC, Intel Xeon).", "r²SCAN+rVV10 elastic constants in VASP, 6 runs (97 to 104 atoms): 483 to 1,088 s each on 16 vCPUs (AMD EPYC, Intel Xeon).", "HSE06 levels in VASP, 4 runs (97 to 104 atoms): 100 to 178 s each on 16 vCPUs (AMD EPYC).", "r²SCAN optical spectrum in VASP, 4 runs (97 to 104 atoms): 344 to 556 s each on 16 vCPUs (AMD EPYC).", "r²SCAN response to a field in VASP (again, by damped steps, as the Born charges had missed their sum rule) (100 atoms): 1,380 s on 16 vCPUs (AMD EPYC)."]}